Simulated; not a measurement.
{"formula": "YBi2ScO6", "space_group": "R3", "property": "large polarons", "method": {"name": "r²SCAN, by Fröhlich's model and Feynman's solution of it, from the band masses, the Born charges and the vibrations at Γ", "program": "dft", "known_error": "In our tests on six simple semiconductors and halides, the electrons' coupling lay within 20% of the value that follows from measurements in five (listed by Devreese, arXiv:cond-mat/0004497) and was half of it in CuCl (whose measured phonon we took from memory), and holes, edges of d or f bands and compounds of Pb, Bi or Po weren't tested."}, "notes": ["Spin–orbit coupling is left out. Where an edge is made of the levels of Bi, other than s levels, it can change that carrier's mass severalfold, and the other values change with the mass.", "Masses are in electron masses, at the polar phonons' energy from each band edge, and α is the Fröhlich coupling. The model leaves out short-range forces, which can trap a carrier whatever its α.", "Here k is in the reciprocal vectors of the cell that is given.", "The remaining notes are on the crystal's structure and ground state.", "With spin–orbit coupling a gap in r²SCAN is usually too narrow, so it needn't be nearer the real one than the gap without."], "caution": "Some of these results are doubtful; see the notes after them.", "values": {"electron_frohlich_coupling": 2.18, "electron_polaron_binding_meV": 134, "electron_polaron_mass_m_e": 1.2, "hole_frohlich_coupling": 5.2, "hole_polaron_binding_meV": 335, "hole_polaron_mass_m_e": null, "mean_longitudinal_polar_phonon_meV": 60}, "structure": {"cell": {"a": 5.905, "c": 14.752}, "sites": [["Y", "3a", 0, 0, 0], ["Bi", "3a", 0, 0, 0.2152], ["Bi", "3a", 0, 0, 0.7145], ["Sc", "3a", 0, 0, 0.5038], ["O", "9b", 0.0225, 0.4264, 0.7781], ["O", "9b", 0.0486, 0.7603, 0.6078]], "relaxed_in": "r²SCAN", "starting_structure": "a calculated one from the Alexandria database"}, "ground_state": {"method": "r²SCAN", "program": "dft", "energy_above_hull_meV_per_atom": 65, "magnetic_order": "none"}, "notes_on_the_results": {"notes": ["ε∞ is 5.17 and ε₀ is 30.3, and 1/ε∞ − 1/ε₀, as a mean over directions, is 0.160. The longitudinal polar modes that screen most lie between 33 and 74 meV.", "Electrons, at the zone-boundary point k = (0, 0.5, 1): the conductivity mass is 0.75, and α uses ⟨√m⟩² = 0.78. Summed over the polar modes, α is 2.18, and with a mean phonon of 60 meV the length √(ħ/2mω) is 9.1 Å. The polaron is bound by 134 meV, and its mass is 1.2.", "Holes, at the zone-boundary point k = (0, 0, 1.5): the conductivity mass is 3.5, and α uses ⟨√m⟩² = 4.4. Summed over the polar modes, α is 5.20, and with a mean phonon of 60 meV the length √(ħ/2mω) is 3.8 Å. The polaron is bound by 335 meV, and its mass is 19. With the band's anisotropy, the coupling is taken to add to the polaron's mass as α = 5.64 would in a round band. By direction and band, the masses run from about 2.6 to 9.0 or more, so one mass stands for them only roughly. The polaron's mass counts as no value, since at so strong a coupling it rises steeply with any error in α, and the carrier may trap itself. Another valley at a point near k = (0.24, 0.09, 0.27), 0.08 eV further from the gap, is left out.", "The remaining notes are on the crystal's structure and ground state.", "Without spin–orbit coupling, a wide gap in r²SCAN of an oxide of Bi is typically within about 10% of the measured edge of absorption."]}, "run_times": {"this_property": ["r²SCAN DFPT Γ-point phonons, permittivity and Born charges with their ground state (10 atoms, 4×4×4 k-mesh, further k-points of its own for the field's response): 18 s on 16 vCPUs (AMD EPYC).", "r²SCAN single point with band energies (10 atoms, 4×4×4 k-mesh, bands at 189 k-points): 9 s on 16 vCPUs (AMD EPYC).", "r²SCAN single point with band energies, 4 runs (10 atoms, 4×4×4 k-mesh): from 5 s (bands at 15 k-points) to 23 s (bands at 77 k-points) on 4 vCPUs, summing to 45 s.", "Together these used 10 vCPU-minutes."]}}